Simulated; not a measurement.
{"formula": "FeCr(PO4)2", "space_group": "R3", "property": "refractive index and optical absorption", "method": {"name": "r²SCAN+U by independent particles, moved to HSE06's gap, without excitons, local fields, phonons or spin–orbit coupling", "program": "dft", "known_error": "We have no test on magnets, and in our tests on 54 other crystals with direct gaps over 1.2 eV, it missed the refractive index measured below the gap by 3% on average."}, "notes": ["In a magnet one shift for all transitions is crude, and those within an ion's own shell, which colour many such crystals, are missing.", "The onsets share the error of HSE06's gap. In our tests on 44 magnetic insulators of 3d metals, HSE06 missed the measured gap, mostly an edge of absorption, by 0.7 eV on average, and was usually too wide.", "Coordinates of k are in the reciprocal axes of the conventional cell.", "The remaining notes are on the crystal's structure and ground state.", "In our tests on oxides, the gap in r²SCAN with a U missed measured ones by 0.5 eV on average, and was about as often too wide as too narrow.", "r²SCAN+U can choose the wrong magnetic order, or give one to a crystal that really has none."], "values": {"refractive_index_at_long_wavelengths": 1.82, "electronic_permittivity": 3.3, "refractive_index_at_589_nm": 1.86, "refractive_index_at_589_nm_by_polarisation": {"across c": 1.85, "along c": 1.88}, "birefringence_at_long_wavelengths": 0.037, "birefringence_at_589_nm": 0.038, "abbe_number": 25, "onset_of_direct_absorption_at_1_per_μm_eV": 3.64, "onset_above_band_gap_eV": 0.07, "onset_of_direct_absorption_at_10_per_μm_eV": 4.53, "direct_absorption_at_589_nm_per_μm": 0, "efficiency_of_an_ideal_solar_cell_0.5_μm_thick_by_direct_absorption_percent": 0.6}, "structure": {"cell": {"a": 8.532, "c": 19.987}, "sites": [["Fe", "3a", 0, 0, 0], ["Fe", "3a", 0, 0, 0.2078], ["Fe", "3a", 0, 0, 0.5005], ["Cr", "3a", 0, 0, 0.3537], ["Cr", "3a", 0, 0, 0.7126], ["Cr", "3a", 0, 0, 0.8549], ["P", "9b", 0.0002, 0.7003, 0.1035], ["P", "9b", 0.0365, 0.3692, 0.2712], ["O", "9b", 0.0102, 0.2021, 0.6663], ["O", "9b", 0.0077, 0.1752, 0.283], ["O", "9b", 0.0097, 0.8038, 0.166], ["O", "9b", 0.0064, 0.8332, 0.7822], ["O", "9b", 0.14, 0.4591, 0.2081], ["O", "9b", 0.1397, 0.6802, 0.7081], ["O", "9b", 0.1668, 0.4897, 0.5922], ["O", "9b", 0.1663, 0.6745, 0.0915]], "relaxed_in": "r²SCAN+U (U = 2.5 eV on Fe and 1 eV on Cr)", "starting_structure": "a calculated one from the Materials Project"}, "ground_state": {"method": "r²SCAN+U", "program": "dft", "energy_above_hull_meV_per_atom": 44, "magnetic_order": "ferrimagnetic"}, "notes_on_the_results": {"notes": ["Every transition is moved up by 1.41 eV, which makes the least direct gap 3.60 eV, as in HSE06. The band gap in HSE06 is 3.57 eV, and without a phonon or the flip of a spin nothing is absorbed between the two.", "The transition across r²SCAN+U's least direct gap, at the zone-boundary point k = (0, 0.5, 1), is weak: its Kane energy 2|p|²/m is 0.02 eV, as a mean over polarisations (0.02 across c and 0.01 along c). That is summed over the 2 transitions within about 0.03 eV of the lowest. The first transition at that point whose mean Kane energy is 1 eV or more lies 2.69 eV higher.", "Up to 11 eV, the mean ε₂, smoothed by 0.1 eV, has peaks of 2.5 at 4.9 eV, 2.5 at 6.2 eV and 2.2 at 7.3 eV."]}, "run_times": {"this_property": ["HSE06 single point with band energies (36 atoms, 3×3×3 k-mesh, bands at 5 k-points, spin-polarised): 1.9 min on 16 vCPUs (AMD EPYC).", "r²SCAN+U single point with independent-particle optics (36 atoms, 128 k-points, 259 bands, k·p interpolation between the k-points, spin-polarised): 3.4 min on 16 vCPUs (Intel Xeon).", "r²SCAN+U single point with independent-particle optics (36 atoms, 128 k-points, 1 k-point for the optics, 79 empty bands, spin-polarised): 99 s on 16 vCPUs (AMD EPYC).", "Together these used 1.8 vCPU-hours."]}}